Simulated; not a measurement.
{"material": "amorphous La₂Si₂O₇", "defect": "P in place of La", "method": "These results are calculated by density functional theory, in the hybrid HSE06 unless a key names another functional. The film is modelled by 6 periodic cells, with no surface, which were chosen from 8 for a low energy, a wide gap and few dangling bonds. First the learned potential PET-MAD-S 1.6 quenched them from the melt at about 70 K/ps, with springs to keep hot anions from pairing. r²SCAN then aged each by keeping whichever of over 100 local disturbances lowered it, and r²SCAN+rVV10 relaxed it to zero stress. Plain r²SCAN then relaxed its atoms once more. Each site is a random La atom of a cell. The film only relaxes about the defect, and isn't melted or annealed with it, so an impurity that was there during growth may be bonded otherwise. Our plane-wave PAW DFT code relaxed each charge at fixed volume and spin, first in r²SCAN (500 eV) from distorted starts and from the neighbouring charges' structures, and then in HSE06 (450 eV) from the best of those, at Γ. Spin–orbit coupling and zero-point motion are left out. Charged cells have Kumagai and Oba's correction, and vertical levels that of Gake et al., both in our own code, with the film's dielectric constants from perturbation theory in r²SCAN, at Γ in one to three of its cells.", "known_error": "In our tests, mostly on vacancies, H and main-group guests in oxides and nitrides, a site's thermodynamic level in HSE06 moved by 0.05 eV in VASP at the same structures (root mean square), by 0.2 in a cell four times as large, and by 0.2 with 60% more starts, which moved a mean of six sites by 0.1. Most hardly moved, and a few by 1 eV or more. Those starts moved HSE06's vertical levels by 0.4 eV, and formation energies in both HSE06 and r²SCAN by 0.2, apart from two sites in Si₃N₄. Where we compared them, HSE06's gaps of such cells lay from about 1.5 eV under measured ones (SiO₂ and AlN) to about 1 over (Nb₂O₅), so whether a level near an edge is in a real film's gap isn't settled.", "check_against_measurements": "In HSE06, eleven vertical levels in amorphous oxides were 0.9 eV from measured absorption, photoemission and detrapping energies (root mean square), which misses our bar of 0.6, though an absorption also has the attraction that these leave out. The error in a change was 1.2 eV, against 2.1 for predicting none. HSE06's thermodynamic levels in two silicate glasses failed against redox potentials in melts: under 80% of pairs were in order, and changes were worse than predicting none. A melt compensates each charge and these cells don't, and the errors follow the defect's charge, by about 1 eV for each unit.", "definitions": "A level is the Fermi level at which two relaxed charges are equal in energy, whatever barrier lies between them. A vertical level keeps the atoms of its first charge, and has no attraction between electron and hole. Each method's edges are its own highest filled and lowest empty levels of the same cell with nothing added. They can be tail states, and they and the film's own traps can lie on the miscoordinated atoms that a fast quench leaves. U is the level at which a charge gains an electron less that at which it loses one. It is given only at sites where every carrier is on or beside the defect, and the spin on the P changes in both steps with no bond between anions made or broken, so its mean needn't be the difference of the mean levels. A carrier counts as spread if under about half of it lies in a sphere of 15 atoms' volume. So small a cell can't hold a shallow, hydrogen-like state. A state with no unpaired electron is spin-restricted. Each method has its own state of each charge, which is the lowest that it found, except that one with a spread carrier has to be 0.7 eV lower to count, and one with a carrier trapped elsewhere 0.5 eV. Charges that weren't tried can be lower, as the film itself can trap further carriers. A bond is any contact within 0.45 Å of the covalent radii's sum that no third atom bridges at over 80°. Formation energies have the Fermi level at the method's own valence edge, and exchange atoms with black P and double hcp La. They leave out what the glass itself gained, where undoing the defect shows a gain. If the P held all the change, its formal valence would be the charge plus 3. An atom's spin or share is that in its Voronoi cell.", "charges_tried": ["+2", "+1", "0", "−1"], "site": "1 of 6", "place_angstrom": [1.83, 1.69, 4.44], "bonds_of_the_La_that_was_there_in_r2scan": "O at 2.19, O at 2.31, O at 2.57, O at 2.68, O at 2.71, O at 2.75, O at 2.92 Å", "the_host_cells_atoms_by_number_of_bonds_in_r2scan": {"La": {"6": 1, "7": 9, "8": 8, "9": 2}, "O": {"2": 4, "3": 41, "4": 25}, "Si": {"4": 20}}, "structure_before_relaxing_made_from_the_r2scan_host": {"lattice_angstrom": [[11.653, -0.298, -0.091], [-0.302, 11.568, 0.179], [-0.093, 0.178, 11.72]], "positions_angstrom": {"La1": [3.05, 7.36, 1.51], "La2": [6.47, 0.7, 4.07], "La3": [3.47, 11.09, 6.94], "La4": [6.36, 5.7, 11.92], "La5": [8.95, 8.42, 9.09], "La6": [4.01, 3.7, 6.88], "La7": [3.03, 3.12, 10.58], "La8": [7.84, 4.84, 3.77], "La9": [9.63, 1.43, 6.59], "La10": [5.71, 7.01, 6.27], "La11": [9.17, 8.69, 0.76], "La12": [8.57, 8.97, 4.64], "La13": [5.5, 8.92, 10.52], "La14": [0.8, 5.25, 5.15], "La15": [1.0, 9.19, 10.08], "La16": [8.25, 2.03, 0.75], "La17": [0.55, 9.43, 4.1], "La18": [9.4, 4.16, 9.6], "La19": [11.39, 0.55, 10.9], "O20": [3.84, 5.47, 2.42], "O21": [8.76, 4.33, 6.16], "O22": [4.44, 1.96, 8.68], "O23": [2.73, 4.1, 4.5], "O24": [10.22, 10.45, 3.8], "O25": [8.05, 2.73, 8.0], "O26": [0.82, 5.03, 11.79], "O27": [10.61, 6.12, 10.33], "O28": [3.31, 9.56, 11.32], "O29": [4.71, 10.83, 9.09], "O30": [1.0, 10.98, 5.93], "O31": [3.72, 4.87, 9.14], "O32": [5.69, 11.17, 6.44], "O33": [7.97, -0.02, 8.05], "O34": [0.23, 3.85, 2.39], "O35": [10.78, 2.97, 7.98], "O36": [6.52, 0.99, 10.16], "O37": [7.56, 9.22, 2.39], "O38": [1.23, 7.6, 6.42], "O39": [7.45, 6.61, 2.19], "O40": [8.63, 6.14, 8.18], "O41": [8.06, 11.12, 5.7], "O42": [10.46, 9.49, 10.63], "O43": [6.14, 7.95, 4.11], "O44": [10.28, 7.98, 2.83], "O45": [1.17, 2.32, 9.37], "O46": [5.41, 7.98, 1.34], "O47": [3.39, 6.13, 6.46], "O48": [8.51, 0.49, 2.81], "O49": [10.4, 10.99, 7.6], "O50": [1.55, 3.96, 7.16], "O51": [1.65, 11.4, 3.25], "O52": [1.45, 2.31, 0.5], "O53": [10.66, 6.03, 1.2], "O54": [1.34, 11.13, 11.65], "O55": [3.66, 11.09, 1.59], "O56": [4.09, 11.18, 4.22], "O57": [7.81, 4.11, 11.17], "O58": [0.66, 1.55, 6.87], "O59": [7.17, 2.53, 5.49], "O60": [6.12, 1.41, 1.72], "O61": [10.69, 6.03, 6.61], "O62": [3.95, 0.71, 10.83], "O63": [10.16, -0.5, 1.01], "O64": [0.85, 6.93, 3.27], "O65": [4.82, 3.41, 0.33], "O66": [7.3, 9.07, 7.2], "O67": [8.18, 6.73, 5.61], "O68": [11.04, 1.25, 2.76], "O69": [9.22, 3.16, 2.77], "O70": [10.53, 2.89, 11.73], "O71": [5.28, 4.91, 4.62], "O72": [1.35, 10.97, 8.48], "O73": [6.67, 3.88, 2.0], "O74": [4.08, 6.75, 11.0], "O75": [11.21, 8.07, 8.29], "O76": [10.62, 8.46, 5.73], "O77": [5.19, 7.18, 8.74], "O78": [3.65, 8.7, 6.68], "O79": [7.6, 7.63, 10.94], "O80": [2.58, 7.3, 8.74], "O81": [3.49, 1.66, 5.88], "O82": [9.09, 1.1, 10.24], "O83": [4.41, 2.93, 3.01], "O84": [7.55, 10.25, 10.46], "O85": [6.26, 4.59, 7.09], "O86": [11.2, 2.86, 4.73], "O87": [2.76, 9.1, 3.09], "O88": [10.27, 5.47, 3.82], "O89": [0.98, 7.61, 11.83], "Si90": [9.04, 5.86, 6.67], "Si91": [5.41, 2.85, 1.72], "Si92": [0.38, 3.47, 0.78], "Si93": [0.31, 11.45, 7.35], "Si94": [5.01, 0.74, 9.56], "Si95": [6.53, 7.95, 2.53], "Si96": [10.01, -0.03, 2.56], "Si97": [7.11, 10.66, 6.96], "Si98": [7.39, 3.51, 6.77], "Si99": [7.89, 0.19, 9.69], "Si100": [11.33, 7.54, 6.81], "Si101": [3.9, 6.44, 9.42], "Si102": [0.68, 2.85, 7.93], "Si103": [2.75, 7.46, 7.09], "Si104": [-0.1, 6.41, 11.7], "Si105": [10.93, 6.48, 2.76], "Si106": [3.11, 10.69, 3.06], "Si107": [4.08, 4.46, 3.64], "Si108": [2.93, 11.05, 11.85], "Si109": [10.71, 2.8, 3.18], "P110": [1.83, 1.69, 4.44]}}, "gap_in_hse06_ev": 6.17, "gap_in_r2scan_ev": 4.92, "levels": [{"charges": "+2/+1", "above_valence_edge_in_hse06_ev": 4.32, "below_conduction_edge_in_hse06_ev": 1.84, "above_valence_edge_in_r2scan_ev": 3.29}, {"charges": "+1/0", "above_valence_edge_in_hse06_ev": 1.63, "below_conduction_edge_in_hse06_ev": 4.53, "above_valence_edge_in_r2scan_ev": 1.08}, {"charges": "0/−1", "above_valence_edge_in_hse06_ev": 4.39, "below_conduction_edge_in_hse06_ev": 1.78, "above_valence_edge_in_r2scan_ev": 3.43}, {"charges": "+2/0", "above_valence_edge_in_hse06_ev": 2.98, "below_conduction_edge_in_hse06_ev": 3.19, "above_valence_edge_in_r2scan_ev": 2.18}], "vertical_levels": [{"from_charge": "+1", "to_charge": "+2", "above_valence_edge_in_hse06_ev": -0.33, "below_conduction_edge_in_hse06_ev": 6.5, "notes_on_hse06": ["Here it lies within the valence band."]}, {"from_charge": "+1", "to_charge": "0", "above_valence_edge_in_hse06_ev": 4.23, "below_conduction_edge_in_hse06_ev": 1.94}, {"from_charge": "0", "to_charge": "+1", "above_valence_edge_in_hse06_ev": -0.01, "below_conduction_edge_in_hse06_ev": 6.18, "notes_on_hse06": ["Here it lies within the valence band."]}, {"from_charge": "−1", "to_charge": "0", "above_valence_edge_in_hse06_ev": 2.45, "below_conduction_edge_in_hse06_ev": 3.72}], "u_by_charge_in_hse06_ev": {"+1": -2.69, "0": 2.76}, "states_in_hse06": [{"charge": "+2", "unpaired_electrons": 0, "lowest_of_the_charges_tried_at_fermi_levels": "below 2.98 eV", "formation_energy_in_r2scan_ev": 1.29, "correction_included_in_hse06_ev": 0.13, "bonds_of_the_added_P": "O at 1.50, O at 1.51, O at 1.55, O at 1.55 Å", "unpaired_electrons_tried_in_either_method": [0], "starts": {"HSE06": 1, "r²SCAN": 10}, "largest_force_ev_per_angstrom": 0.02, "relaxed_positions_of_atoms_that_moved_over_0.15_angstrom": {"La1": [3.07, 7.19, 1.37], "La3": [3.58, 10.86, 7.28], "La4": [6.51, 5.6, 11.74], "La5": [8.83, 8.27, 9.07], "La8": [7.57, 5.15, 3.76], "La9": [9.49, 1.54, 6.35], "La13": [5.47, 8.94, 10.68], "La14": [0.66, 4.93, 5.11], "La15": [0.81, 9.08, 10.03], "La16": [8.16, 1.92, 0.52], "La17": [0.43, 9.18, 3.85], "La18": [9.63, 4.02, 9.53], "La19": [11.32, 0.72, 11.0], "O21": [8.6, 4.33, 6.02], "O23": [2.84, 4.24, 4.68], "O24": [10.13, 10.32, 3.51], "O26": [0.89, 5.07, 12.01], "O27": [10.75, 5.98, 10.29], "O29": [4.73, 10.84, 9.25], "O30": [0.73, 11.77, 5.76], "O33": [7.88, 0.04, 7.93], "O34": [0.41, 3.68, 2.52], "O35": [10.82, 2.97, 7.58], "O38": [1.26, 7.42, 6.46], "O39": [7.39, 6.69, 1.97], "O40": [8.72, 5.95, 8.19], "O42": [10.33, 9.27, 10.61], "O43": [6.3, 7.71, 4.08], "O44": [10.11, 7.81, 2.84], "O45": [0.77, 3.1, 9.69], "O46": [5.31, 8.16, 1.4], "O47": [3.56, 6.11, 6.66], "O48": [8.68, 0.88, 2.84], "O49": [10.46, 11.38, 7.52], "O51": [2.29, 11.04, 4.16], "O54": [1.27, 11.25, 11.17], "O55": [2.89, 11.2, 1.66], "O56": [4.8, 10.61, 3.51], "O57": [7.9, 4.01, 11.03], "O58": [1.31, 1.54, 7.74], "O59": [7.01, 2.44, 5.61], "O61": [10.66, 5.99, 6.43], "O62": [4.02, 0.73, 11.0], "O63": [9.8, -0.43, 0.84], "O64": [0.59, 6.77, 3.4], "O68": [11.28, 0.93, 2.36], "O69": [11.18, 2.44, 4.7], "O70": [10.52, 2.93, 11.9], "O72": [1.28, 10.52, 8.02], "O73": [6.89, 3.84, 1.93], "O75": [11.05, 7.97, 8.19], "O76": [10.81, 8.49, 5.61], "O81": [3.37, 1.24, 5.59], "O83": [4.64, 3.03, 3.12], "O86": [13.41, 1.5, 3.67], "O87": [2.65, 8.94, 2.93], "O88": [9.95, 5.21, 3.66], "Si93": [0.37, 11.7, 7.44], "Si96": [9.94, -0.03, 2.41], "Si102": [0.71, 3.04, 8.08], "Si105": [10.71, 6.28, 2.75], "Si106": [3.35, 10.39, 2.98], "Si108": [2.75, 11.1, 11.79], "Si109": [11.87, 2.04, 3.32], "P110": [2.23, 0.76, 4.76]}}, {"charge": "+1", "unpaired_electrons": 1, "carriers": "on or beside the defect", "formation_energy_in_r2scan_ev": 4.58, "correction_included_in_hse06_ev": -0.05, "bonds_of_the_added_P": "O at 1.51, O at 1.55, O at 1.58 Å", "atoms_with_most_spin": [{"atom": "P110", "spin": 0.58}, {"atom": "O51", "spin": 0.11, "from_the_added_atom_angstrom": 1.6, "bonds": "P at 1.58, Si at 1.73, La at 2.76 Å"}, {"atom": "O81", "spin": 0.11, "from_the_added_atom_angstrom": 1.5, "bonds": "P at 1.51, La at 2.56, La at 2.72 Å"}], "unpaired_electrons_tried_in_either_method": [1], "starts": {"HSE06": 1, "r²SCAN": 17}, "largest_force_ev_per_angstrom": 0.047, "relaxed_positions_of_atoms_that_moved_over_0.15_angstrom": {"La2": [6.61, 0.78, 3.98], "La5": [8.99, 8.62, 8.97], "La7": [3.0, 3.18, 10.77], "La14": [0.79, 5.05, 5.05], "La16": [8.15, 1.95, 0.42], "La17": [0.45, 9.57, 4.12], "La18": [9.41, 4.27, 9.47], "O20": [3.99, 5.62, 2.43], "O22": [4.35, 1.82, 8.46], "O23": [3.03, 4.41, 4.65], "O24": [10.06, 10.47, 3.7], "O26": [0.81, 4.93, 11.94], "O27": [10.74, 6.01, 10.33], "O30": [0.96, 10.72, 6.09], "O32": [5.58, 11.28, 6.41], "O34": [0.21, 3.7, 2.5], "O38": [1.29, 7.38, 6.45], "O41": [7.97, 11.16, 5.59], "O43": [6.19, 8.09, 4.14], "O46": [5.4, 8.14, 1.39], "O47": [3.58, 6.13, 6.67], "O48": [8.68, 0.91, 2.64], "O49": [10.33, 10.83, 7.64], "O51": [2.09, 11.75, 3.74], "O55": [3.43, 11.36, 1.55], "O56": [4.54, 10.92, 3.94], "O57": [7.82, 4.12, 11.02], "O58": [0.59, 1.43, 7.03], "O63": [10.02, -0.54, 0.87], "O65": [4.91, 3.55, 0.42], "O66": [7.23, 9.12, 7.07], "O68": [11.32, 0.94, 2.49], "O69": [10.62, 2.62, 4.65], "O71": [5.58, 5.27, 4.55], "O73": [7.02, 3.82, 1.91], "O76": [10.68, 8.34, 5.65], "O81": [3.49, 1.57, 5.43], "O83": [4.79, 3.19, 3.15], "O84": [7.48, 10.24, 10.31], "O86": [12.99, 1.98, 4.25], "O87": [2.55, 9.33, 2.97], "Si91": [5.6, 2.98, 1.75], "Si92": [0.3, 3.37, 0.87], "Si93": [0.25, 11.33, 7.43], "Si96": [9.99, -0.01, 2.4], "Si97": [7.0, 10.71, 6.84], "Si99": [7.81, 0.18, 9.55], "Si106": [3.3, 10.75, 3.01], "Si107": [4.32, 4.72, 3.7], "Si109": [11.55, 2.19, 3.45], "P110": [2.72, 1.62, 4.13]}}, {"charge": "0", "unpaired_electrons": 0, "carriers": "on or beside the defect", "lowest_of_the_charges_tried_at_fermi_levels": "above 2.98 eV and below 4.39 eV", "formation_energy_in_r2scan_ev": 5.65, "bonds_of_the_added_P": "O at 1.56, O at 1.64, O at 1.78 Å", "unpaired_electrons_tried_in_either_method": [0, 2], "starts": {"HSE06": 2, "r²SCAN": 30}, "largest_force_ev_per_angstrom": 0.012, "relaxed_positions_of_atoms_that_moved_over_0.15_angstrom": {"La3": [3.53, 10.92, 6.94], "La11": [9.18, 8.54, 0.74], "La14": [0.71, 4.91, 5.03], "La19": [11.35, 0.65, 11.06], "O22": [4.32, 1.79, 8.47], "O23": [2.9, 4.35, 4.68], "O26": [0.9, 5.02, 11.99], "O27": [10.75, 5.98, 10.34], "O30": [0.97, 11.22, 5.83], "O34": [0.14, 3.82, 2.52], "O36": [6.45, 0.99, 10.02], "O38": [1.29, 7.35, 6.45], "O42": [10.41, 9.34, 10.57], "O45": [1.1, 2.44, 9.52], "O47": [3.6, 6.07, 6.68], "O48": [8.47, 0.37, 2.66], "O49": [10.38, 10.85, 7.47], "O51": [1.9, 11.62, 3.69], "O54": [1.29, 11.17, 11.51], "O55": [3.42, 11.37, 1.59], "O56": [4.41, 10.94, 4.09], "O58": [0.59, 1.53, 7.13], "O63": [10.25, -0.75, 1.01], "O68": [10.92, 1.2, 2.52], "O71": [5.46, 5.12, 4.61], "O72": [1.37, 10.79, 8.32], "O76": [10.79, 8.38, 5.68], "O81": [3.16, 1.35, 5.53], "O83": [4.55, 3.09, 3.15], "O85": [6.15, 4.49, 7.15], "O86": [10.8, 2.74, 4.77], "O87": [2.61, 9.28, 2.93], "Si100": [11.39, 7.4, 6.78], "Si107": [4.19, 4.62, 3.72], "Si109": [10.59, 2.65, 3.18], "P110": [1.84, 1.07, 4.75]}}, {"charge": "−1", "unpaired_electrons": 1, "carriers": "on or beside the defect", "lowest_of_the_charges_tried_at_fermi_levels": "above 4.39 eV", "formation_energy_in_r2scan_ev": 9.09, "correction_included_in_hse06_ev": 0.28, "bonds_of_the_added_P": "O at 1.60, O at 1.69 Å", "atoms_with_most_spin": [{"atom": "P110", "spin": 0.7}, {"atom": "O81", "spin": 0.11, "from_the_added_atom_angstrom": 1.6, "bonds": "P at 1.60, La at 2.45, La at 2.64 Å"}], "unpaired_electrons_tried_in_either_method": [1], "starts": {"HSE06": 1, "r²SCAN": 23}, "largest_force_ev_per_angstrom": 0.007, "relaxed_positions_of_atoms_that_moved_over_0.15_angstrom": {"La5": [8.98, 8.6, 8.97], "La11": [9.24, 8.5, 0.75], "La14": [0.75, 4.89, 5.02], "O20": [4.0, 5.62, 2.47], "O22": [4.26, 1.81, 8.51], "O23": [2.98, 4.39, 4.66], "O26": [0.92, 4.93, 11.95], "O27": [10.8, 5.96, 10.35], "O28": [3.34, 9.63, 11.49], "O29": [4.53, 10.75, 9.09], "O30": [0.93, 10.58, 6.23], "O32": [5.57, 11.27, 6.47], "O36": [6.38, 0.97, 10.03], "O38": [1.28, 7.37, 6.43], "O47": [3.6, 6.12, 6.66], "O48": [8.46, 0.38, 2.64], "O49": [10.28, 10.79, 7.7], "O50": [1.55, 3.79, 7.13], "O51": [2.05, 11.54, 3.94], "O55": [3.35, 11.41, 1.64], "O56": [4.57, 10.83, 3.94], "O58": [0.54, 1.36, 7.03], "O63": [10.23, -0.74, 0.97], "O68": [10.93, 1.18, 2.53], "O71": [5.54, 5.17, 4.62], "O72": [1.25, 10.96, 8.69], "O73": [6.79, 3.97, 1.83], "O76": [10.65, 8.3, 5.69], "O81": [3.42, 1.54, 5.49], "O83": [4.71, 3.16, 3.15], "O84": [7.46, 10.26, 10.33], "O85": [6.18, 4.49, 7.16], "O86": [10.84, 2.72, 4.76], "O87": [2.59, 9.27, 2.96], "O89": [1.09, 7.51, 11.84], "Si91": [5.47, 3.0, 1.73], "Si93": [0.2, 11.28, 7.5], "Si94": [4.86, 0.68, 9.48], "Si96": [9.97, -0.14, 2.46], "Si100": [11.39, 7.4, 6.78], "Si104": [0.02, 6.31, 11.76], "Si106": [3.25, 10.73, 3.09], "Si107": [4.28, 4.67, 3.73], "Si109": [10.61, 2.63, 3.17], "P110": [2.4, 1.59, 4.25]}}]}